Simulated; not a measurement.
{"formula": "Mg2AuZn", "space_group": "P2_1/m", "property": "orbital make-up of the electronic states", "method": {"name": "r²SCAN, with Löwdin's projections of the states", "program": "our DFT code", "known_error": "In our tests on 61 crystals, our DFT code and VASP agreed within 0.05 eV on a centre and 1 point on a share nine times in ten, but another choice of orbitals often changes a share by 10 to 60% of itself, and typically moves a centre by 0.1 eV, or by 0.3 for an early metal's d and 0.7 for a metal's p."}, "notes": ["Our DFT code projects the states on free atoms' orbitals, made orthogonal by Löwdin's method, and our own script averages over energy, so counts and shares are approximate.", "A shell's centre is the mean energy of the middle 80% of its filled states, over all its element's atoms, and its marks are the means around their 10% and 90% points. Its count includes its share of the bonds, so a formally empty shell has one too.", "In our tests against measurement (in arXiv:1505.05245 and arXiv:2007.11150), r²SCAN put the d states of Zn and Cd 1.6 to 3.2 eV too high.", "Energies are from the Fermi level, and states are counted down to −12 eV, or −17 for Zn 3d. A shell may have gaps between its marks, so its centre is a mean and needn't be a level. Weight in a distant band can pull a mark far out, and the centre too.", "Densities of states are of both spins, and are converged to about 5%, except beside narrow peaks and in dips. Those at the Fermi level are averaged over about 0.1 eV, so beside a steep edge they take in its tail.", "These states are calculated without spin–orbit coupling, which would split Au 5d."], "caution": "Some of these results are doubtful; see the notes after them.", "structure": {"cell": {"a": 5.473, "b": 4.417, "c": 6.231, "beta": 107.07}, "sites": [["Mg", "2e", 0.1601, 0.25, 0.4164], ["Mg", "2e", 0.1991, 0.25, 0.9203], ["Au", "2e", 0.6332, 0.25, 0.2975], ["Zn", "2e", 0.6478, 0.25, 0.7674]], "relaxed_in": "r²SCAN", "starting_structure": "a calculated one from the Alexandria database"}, "values": {"filled_shells": {"Au 5d": {"electrons_per_atom": 9.8, "centre_eV": -5.25, "lower_mark_eV": -6.3, "upper_mark_eV": -4.4}, "Zn 3d": {"electrons_per_atom": 10.0, "centre_eV": -7.71, "lower_mark_eV": -7.9, "upper_mark_eV": -7.2}}, "states_at_the_fermi_level_per_eV_per_atom": 0.29, "mean_states_per_eV_per_atom_in_ranges_from_the_fermi_level": {"−1.5 to 0 eV": 0.3, "−0.3 to 0 eV": 0.27, "0 to 0.3 eV": 0.31, "0 to 1.5 eV": 0.28}, "shares_at_the_fermi_level_percent": {"Au 5d": 3, "the rest": 96}, "states_at_the_fermi_level_per_eV_per_atom_of_its_element": {"Au 5d": 0.039, "Zn 3d": 0.004}}, "ground_state": {"method": "r²SCAN", "program": "our DFT code", "energy_above_hull_meV_per_atom": 31, "magnetic_order": "none"}, "notes_on_the_results": {"notes": ["Within 1.5 eV of the Fermi level the density of states, per eV and atom and averaged over about 0.1 eV, is highest (0.36) at −1.15 eV. Within 1.5 eV of the Fermi level it is lowest (0.24) at +1.40 eV.", "The rest of the states lies in shells that aren't named, such as most elements' outer s, or in no orbital, as between the atoms. At the Fermi level it is so large that the named shells are a poor description. Most metals' empty p shells aren't projected on, so their neighbours' counts and shares take in part of that weight.", "The remaining notes are on the crystal's structure and ground state.", "Another structure of this formula, one built by analogy with a form of Mg₂CuZn, in space group Cmcm, lies 26 meV per atom below the crystal."]}, "run_times": {"this_property": ["Our DFT code, r²SCAN single point with density of states (8 atoms, 336 k-points, 2,145-point k-mesh for the density of states): 25 s on 16 vCPUs (AMD EPYC)."]}}